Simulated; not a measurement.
{"series": "on Si₀.₅Ge₀.₅(100)-(2×1), with one H on each dimer atom: AlL₃ binds at Si–H and loses L as HL", "what_changes": "the ligand L", "about": "These values are gathered from the members' own records, and the series may have further members that aren't given here. A pair of members is compared in the methods that have both. The methods disagree on it if two put it in opposite orders, each by more than any stated margin, and it's otherwise too close to tell if one is within that margin. Signs are counted likewise. A percentage is null where the mean size is within the margin. Agreement between methods doesn't show that they're right.", "quantities": [{"quantity": "the barrier from the lowest earlier minimum on the surface to the saddle, in eV", "methods_and_checks": ["Plane-wave PAW DFT on slabs in the DFT code, with no zero-point terms. A learned potential proposed the structures, r²SCAN+rVV10 converged them, and any other method is a single point on those. This sort of step hasn't been checked against measurements. Where 17 of our saddles' energies from the gas were set against experiments, mostly for small molecules on silicon and metals, r²SCAN+rVV10 was off by 0.38 eV on average (70% of their mean size), and too low in 16. On the same structures the error was 0.30 eV (55%) in rev-vdW-DF2, 0.28 eV (51%) in RPBE. RPBE has no dispersion term, so can put a state that dispersion binds, as it does a large adsorbed molecule, far too high. The methods' agreement is therefore also counted without it. A value “on a cluster” is a hybrid's on the slab, corrected to the named method on a cluster that is cut from it, and so isn't independent of that hybrid's."], "members": [{"member": "Cl (monomer)", "r²SCAN+rVV10": 1.46, "CCSD(T) on a cluster": 1.7, "HSE06-D3(BJ)": 1.41, "rev-vdW-DF2": 1.37, "RPBE": 1.32, "ωB97M-V": 1.72}, {"member": "Me (monomer)", "r²SCAN+rVV10": 0.91, "CCSD(T) on a cluster": 1.23, "HSE06-D3(BJ)": 0.95, "rev-vdW-DF2": 0.89, "RPBE": 0.95, "ωB97M-V": 1.28}], "agreement": {"margin": 0.03, "all methods but CCSD(T) on a cluster and RPBE": {"on_each_member's_sign": {"agree": 2, "disagree": 0}, "on_each_pair's_order": {"agree": 1, "disagree": 0}}, "all methods": {"on_each_member's_sign": {"agree": 2, "disagree": 0}, "on_each_pair's_order": {"agree": 1, "disagree": 0}}, "HSE06-D3(BJ) against r²SCAN+rVV10": {"on_each_member's_sign": {"agree": 2, "disagree": 0}, "on_each_pair's_order": {"agree": 1, "disagree": 0}, "mean_difference": -0.005, "mean_absolute_difference_as_percent_of_the_mean_size": 3.8, "mean_absolute_difference_in_changes_between_members_as_percent_of_their_mean_size": 16.4}, "rev-vdW-DF2 against r²SCAN+rVV10": {"on_each_member's_sign": {"agree": 2, "disagree": 0}, "on_each_pair's_order": {"agree": 1, "disagree": 0}, "mean_difference": -0.055, "mean_absolute_difference_as_percent_of_the_mean_size": 4.6, "mean_absolute_difference_in_changes_between_members_as_percent_of_their_mean_size": 12.7}, "ωB97M-V against r²SCAN+rVV10": {"on_each_member's_sign": {"agree": 2, "disagree": 0}, "on_each_pair's_order": {"agree": 1, "disagree": 0}, "mean_difference": 0.315, "mean_absolute_difference_as_percent_of_the_mean_size": 26.6, "mean_absolute_difference_in_changes_between_members_as_percent_of_their_mean_size": 20.0}, "CCSD(T) on a cluster against r²SCAN+rVV10": {"on_each_member's_sign": {"agree": 2, "disagree": 0}, "on_each_pair's_order": {"agree": 1, "disagree": 0}, "mean_difference": 0.28, "mean_absolute_difference_as_percent_of_the_mean_size": 23.6, "mean_absolute_difference_in_changes_between_members_as_percent_of_their_mean_size": 14.5}, "RPBE against r²SCAN+rVV10": {"on_each_member's_sign": {"agree": 2, "disagree": 0}, "on_each_pair's_order": {"agree": 1, "disagree": 0}, "mean_difference": -0.05, "mean_absolute_difference_as_percent_of_the_mean_size": 7.6, "mean_absolute_difference_in_changes_between_members_as_percent_of_their_mean_size": 32.7}}}, {"quantity": "the largest rise on the whole way from the reactants to the products, any desorption included, in eV", "methods_and_checks": ["Plane-wave PAW DFT on slabs in the DFT code, with no zero-point terms. A learned potential proposed the structures, r²SCAN+rVV10 converged them, and any other method is a single point on those. This sort of step hasn't been checked against measurements. Where 17 of our saddles' energies from the gas were set against experiments, mostly for small molecules on silicon and metals, r²SCAN+rVV10 was off by 0.38 eV on average (70% of their mean size), and too low in 16. On the same structures the error was 0.30 eV (55%) in rev-vdW-DF2, 0.28 eV (51%) in RPBE. RPBE has no dispersion term, so can put a state that dispersion binds, as it does a large adsorbed molecule, far too high. The methods' agreement is therefore also counted without it. A value “on a cluster” is a hybrid's on the slab, corrected to the named method on a cluster that is cut from it, and so isn't independent of that hybrid's."], "members": [{"member": "Cl (monomer)", "r²SCAN+rVV10": 1.74, "CCSD(T) on a cluster": 1.73, "HSE06-D3(BJ)": 1.65, "rev-vdW-DF2": 1.54, "RPBE": 1.46, "ωB97M-V": 1.8}, {"member": "Me (monomer)", "r²SCAN+rVV10": 0.91, "CCSD(T) on a cluster": 1.23, "HSE06-D3(BJ)": 0.95, "rev-vdW-DF2": 0.89, "RPBE": 1.19, "ωB97M-V": 1.28}], "agreement": {"margin": 0.03, "all methods but CCSD(T) on a cluster and RPBE": {"on_each_member's_sign": {"agree": 2, "disagree": 0}, "on_each_pair's_order": {"agree": 1, "disagree": 0}}, "all methods": {"on_each_member's_sign": {"agree": 2, "disagree": 0}, "on_each_pair's_order": {"agree": 1, "disagree": 0}}, "HSE06-D3(BJ) against r²SCAN+rVV10": {"on_each_member's_sign": {"agree": 2, "disagree": 0}, "on_each_pair's_order": {"agree": 1, "disagree": 0}, "mean_difference": -0.025, "mean_absolute_difference_as_percent_of_the_mean_size": 4.9, "mean_absolute_difference_in_changes_between_members_as_percent_of_their_mean_size": 15.7}, "rev-vdW-DF2 against r²SCAN+rVV10": {"on_each_member's_sign": {"agree": 2, "disagree": 0}, "on_each_pair's_order": {"agree": 1, "disagree": 0}, "mean_difference": -0.11, "mean_absolute_difference_as_percent_of_the_mean_size": 8.3, "mean_absolute_difference_in_changes_between_members_as_percent_of_their_mean_size": 21.7}, "ωB97M-V against r²SCAN+rVV10": {"on_each_member's_sign": {"agree": 2, "disagree": 0}, "on_each_pair's_order": {"agree": 1, "disagree": 0}, "mean_difference": 0.215, "mean_absolute_difference_as_percent_of_the_mean_size": 16.2, "mean_absolute_difference_in_changes_between_members_as_percent_of_their_mean_size": 37.3}, "CCSD(T) on a cluster against r²SCAN+rVV10": {"on_each_member's_sign": {"agree": 2, "disagree": 0}, "on_each_pair's_order": {"agree": 1, "disagree": 0}, "mean_difference": 0.155, "mean_absolute_difference_as_percent_of_the_mean_size": 12.5, "mean_absolute_difference_in_changes_between_members_as_percent_of_their_mean_size": 39.8}, "RPBE against r²SCAN+rVV10": {"on_each_member's_sign": {"agree": 2, "disagree": 0}, "on_each_pair's_order": {"agree": 1, "disagree": 0}, "mean_difference": 0.0, "mean_absolute_difference_as_percent_of_the_mean_size": 21.1, "mean_absolute_difference_in_changes_between_members_as_percent_of_their_mean_size": 67.5}}}, {"quantity": "the saddle's energy from the gas, in eV", "methods_and_checks": ["Plane-wave PAW DFT on slabs in the DFT code, with no zero-point terms. A learned potential proposed the structures, r²SCAN+rVV10 converged them, and any other method is a single point on those. This sort of step hasn't been checked against measurements. Where 17 of our saddles' energies from the gas were set against experiments, mostly for small molecules on silicon and metals, r²SCAN+rVV10 was off by 0.38 eV on average (70% of their mean size), and too low in 16. On the same structures the error was 0.30 eV (55%) in rev-vdW-DF2, 0.28 eV (51%) in RPBE. RPBE has no dispersion term, so can put a state that dispersion binds, as it does a large adsorbed molecule, far too high. The methods' agreement is therefore also counted without it. A value “on a cluster” is a hybrid's on the slab, corrected to the named method on a cluster that is cut from it, and so isn't independent of that hybrid's."], "members": [{"member": "Cl (monomer)", "r²SCAN+rVV10": 0.69, "CCSD(T) on a cluster": 0.89, "HSE06-D3(BJ)": 0.45, "rev-vdW-DF2": 0.67, "RPBE": 1.46, "ωB97M-V": 0.88}, {"member": "Me (monomer)", "r²SCAN+rVV10": 0.4, "CCSD(T) on a cluster": 0.67, "HSE06-D3(BJ)": 0.31, "rev-vdW-DF2": 0.42, "RPBE": 1.19, "ωB97M-V": 0.71}], "agreement": {"margin": 0.03, "all methods but CCSD(T) on a cluster and RPBE": {"on_each_member's_sign": {"agree": 2, "disagree": 0}, "on_each_pair's_order": {"agree": 1, "disagree": 0}}, "all methods": {"on_each_member's_sign": {"agree": 2, "disagree": 0}, "on_each_pair's_order": {"agree": 1, "disagree": 0}}, "HSE06-D3(BJ) against r²SCAN+rVV10": {"on_each_member's_sign": {"agree": 2, "disagree": 0}, "on_each_pair's_order": {"agree": 1, "disagree": 0}, "mean_difference": -0.165, "mean_absolute_difference_as_percent_of_the_mean_size": 30.3, "mean_absolute_difference_in_changes_between_members_as_percent_of_their_mean_size": 51.7}, "rev-vdW-DF2 against r²SCAN+rVV10": {"on_each_member's_sign": {"agree": 2, "disagree": 0}, "on_each_pair's_order": {"agree": 1, "disagree": 0}, "mean_difference": 0.0, "mean_absolute_difference_as_percent_of_the_mean_size": 3.7, "mean_absolute_difference_in_changes_between_members_as_percent_of_their_mean_size": 13.8}, "ωB97M-V against r²SCAN+rVV10": {"on_each_member's_sign": {"agree": 2, "disagree": 0}, "on_each_pair's_order": {"agree": 1, "disagree": 0}, "mean_difference": 0.25, "mean_absolute_difference_as_percent_of_the_mean_size": 45.9, "mean_absolute_difference_in_changes_between_members_as_percent_of_their_mean_size": 41.4}, "CCSD(T) on a cluster against r²SCAN+rVV10": {"on_each_member's_sign": {"agree": 2, "disagree": 0}, "on_each_pair's_order": {"agree": 1, "disagree": 0}, "mean_difference": 0.235, "mean_absolute_difference_as_percent_of_the_mean_size": 43.1, "mean_absolute_difference_in_changes_between_members_as_percent_of_their_mean_size": 24.1}, "RPBE against r²SCAN+rVV10": {"on_each_member's_sign": {"agree": 2, "disagree": 0}, "on_each_pair's_order": {"agree": 1, "disagree": 0}, "mean_difference": 0.78, "mean_absolute_difference_as_percent_of_the_mean_size": 143.1, "mean_absolute_difference_in_changes_between_members_as_percent_of_their_mean_size": 6.9}}}, {"quantity": "the adsorption energy, in eV", "methods_and_checks": ["Plane-wave PAW DFT on slabs in the DFT code, with no zero-point terms. A learned potential proposed the structures, r²SCAN+rVV10 converged them, and any other method is a single point on those. This sort of step hasn't been checked against measurements. Where 17 of our saddles' energies from the gas were set against experiments, mostly for small molecules on silicon and metals, r²SCAN+rVV10 was off by 0.38 eV on average (70% of their mean size), and too low in 16. On the same structures the error was 0.30 eV (55%) in rev-vdW-DF2, 0.28 eV (51%) in RPBE. RPBE has no dispersion term, so can put a state that dispersion binds, as it does a large adsorbed molecule, far too high. The methods' agreement is therefore also counted without it. A value “on a cluster” is a hybrid's on the slab, corrected to the named method on a cluster that is cut from it, and so isn't independent of that hybrid's."], "members": [{"member": "Cl (monomer)", "r²SCAN+rVV10": -0.77, "CCSD(T) on a cluster": -0.81, "HSE06-D3(BJ)": -0.96, "rev-vdW-DF2": -0.7, "RPBE": 0.14, "ωB97M-V": -0.83}, {"member": "Me (monomer)", "r²SCAN+rVV10": -0.52, "CCSD(T) on a cluster": -0.56, "HSE06-D3(BJ)": -0.64, "rev-vdW-DF2": -0.47, "RPBE": 0.24, "ωB97M-V": -0.57}], "agreement": {"margin": 0.03, "all methods but CCSD(T) on a cluster and RPBE": {"on_each_member's_sign": {"agree": 2, "disagree": 0}, "on_each_pair's_order": {"agree": 1, "disagree": 0}}, "all methods": {"on_each_member's_sign": {"agree": 0, "disagree": 2}, "on_each_pair's_order": {"agree": 1, "disagree": 0}}, "HSE06-D3(BJ) against r²SCAN+rVV10": {"on_each_member's_sign": {"agree": 2, "disagree": 0}, "on_each_pair's_order": {"agree": 1, "disagree": 0}, "mean_difference": -0.155, "mean_absolute_difference_as_percent_of_the_mean_size": 24.0, "mean_absolute_difference_in_changes_between_members_as_percent_of_their_mean_size": 28.0}, "rev-vdW-DF2 against r²SCAN+rVV10": {"on_each_member's_sign": {"agree": 2, "disagree": 0}, "on_each_pair's_order": {"agree": 1, "disagree": 0}, "mean_difference": 0.06, "mean_absolute_difference_as_percent_of_the_mean_size": 9.3, "mean_absolute_difference_in_changes_between_members_as_percent_of_their_mean_size": 8.0}, "ωB97M-V against r²SCAN+rVV10": {"on_each_member's_sign": {"agree": 2, "disagree": 0}, "on_each_pair's_order": {"agree": 1, "disagree": 0}, "mean_difference": -0.055, "mean_absolute_difference_as_percent_of_the_mean_size": 8.5, "mean_absolute_difference_in_changes_between_members_as_percent_of_their_mean_size": 4.0}, "CCSD(T) on a cluster against r²SCAN+rVV10": {"on_each_member's_sign": {"agree": 2, "disagree": 0}, "on_each_pair's_order": {"agree": 1, "disagree": 0}, "mean_difference": -0.04, "mean_absolute_difference_as_percent_of_the_mean_size": 6.2, "mean_absolute_difference_in_changes_between_members_as_percent_of_their_mean_size": 0.0}, "RPBE against r²SCAN+rVV10": {"on_each_member's_sign": {"agree": 0, "disagree": 2}, "on_each_pair's_order": {"agree": 1, "disagree": 0}, "mean_difference": 0.835, "mean_absolute_difference_as_percent_of_the_mean_size": 129.5, "mean_absolute_difference_in_changes_between_members_as_percent_of_their_mean_size": 60.0}}}, {"quantity": "the reaction energy, in eV", "methods_and_checks": ["Plane-wave PAW DFT on slabs in the DFT code, with no zero-point terms. A learned potential proposed the structures, r²SCAN+rVV10 converged them, and any other method is a single point on those. This sort of step hasn't been checked against measurements. Where 17 of our saddles' energies from the gas were set against experiments, mostly for small molecules on silicon and metals, r²SCAN+rVV10 was off by 0.38 eV on average (70% of their mean size), and too low in 16. On the same structures the error was 0.30 eV (55%) in rev-vdW-DF2, 0.28 eV (51%) in RPBE. RPBE has no dispersion term, so can put a state that dispersion binds, as it does a large adsorbed molecule, far too high. The methods' agreement is therefore also counted without it. A value “on a cluster” is a hybrid's on the slab, corrected to the named method on a cluster that is cut from it, and so isn't independent of that hybrid's."], "members": [{"member": "Cl (monomer)", "r²SCAN+rVV10": 0.97, "CCSD(T) on a cluster": 0.92, "HSE06-D3(BJ)": 0.69, "rev-vdW-DF2": 0.84, "RPBE": 1.13, "ωB97M-V": 0.96}, {"member": "Me (monomer)", "r²SCAN+rVV10": -0.7, "CCSD(T) on a cluster": -0.73, "HSE06-D3(BJ)": -0.87, "rev-vdW-DF2": -0.73, "RPBE": -0.44, "ωB97M-V": -0.63}], "agreement": {"margin": 0.03, "all methods but CCSD(T) on a cluster and RPBE": {"on_each_member's_sign": {"agree": 2, "disagree": 0}, "on_each_pair's_order": {"agree": 1, "disagree": 0}}, "all methods": {"on_each_member's_sign": {"agree": 2, "disagree": 0}, "on_each_pair's_order": {"agree": 1, "disagree": 0}}, "HSE06-D3(BJ) against r²SCAN+rVV10": {"on_each_member's_sign": {"agree": 2, "disagree": 0}, "on_each_pair's_order": {"agree": 1, "disagree": 0}, "mean_difference": -0.225, "mean_absolute_difference_as_percent_of_the_mean_size": 26.9, "mean_absolute_difference_in_changes_between_members_as_percent_of_their_mean_size": 6.6}, "rev-vdW-DF2 against r²SCAN+rVV10": {"on_each_member's_sign": {"agree": 2, "disagree": 0}, "on_each_pair's_order": {"agree": 1, "disagree": 0}, "mean_difference": -0.08, "mean_absolute_difference_as_percent_of_the_mean_size": 9.6, "mean_absolute_difference_in_changes_between_members_as_percent_of_their_mean_size": 6.0}, "ωB97M-V against r²SCAN+rVV10": {"on_each_member's_sign": {"agree": 2, "disagree": 0}, "on_each_pair's_order": {"agree": 1, "disagree": 0}, "mean_difference": 0.03, "mean_absolute_difference_as_percent_of_the_mean_size": 4.8, "mean_absolute_difference_in_changes_between_members_as_percent_of_their_mean_size": 4.8}, "CCSD(T) on a cluster against r²SCAN+rVV10": {"on_each_member's_sign": {"agree": 2, "disagree": 0}, "on_each_pair's_order": {"agree": 1, "disagree": 0}, "mean_difference": -0.04, "mean_absolute_difference_as_percent_of_the_mean_size": 4.8, "mean_absolute_difference_in_changes_between_members_as_percent_of_their_mean_size": 1.2}, "RPBE against r²SCAN+rVV10": {"on_each_member's_sign": {"agree": 2, "disagree": 0}, "on_each_pair's_order": {"agree": 1, "disagree": 0}, "mean_difference": 0.21, "mean_absolute_difference_as_percent_of_the_mean_size": 25.1, "mean_absolute_difference_in_changes_between_members_as_percent_of_their_mean_size": 6.0}}}]}